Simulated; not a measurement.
{"formula": "KAg2MnCl8", "space_group": "P-1", "property": "band gap", "method": {"name": "HSE06, without phonons or spin–orbit coupling", "program": "dft", "known_error": "In our tests on 44 magnetic insulators of 3d metals, HSE06 missed the measured gap, mostly an edge of absorption, by 0.7 eV on average, and was usually too wide."}, "notes": ["Whether the gap is direct is judged in the zone of the magnetic cell, which is twice as large as the crystal's primitive cell and folds its bands.", "HSE06 can hold up moments and open a false gap in a compound that is really a metal, as many with one d electron or a mixed valence are.", "The remaining notes are on the crystal's structure and ground state.", "r²SCAN+U+rVV10 can choose the wrong magnetic order, or give one to a crystal that really has none."], "caution": "The crystal's structure or ground state is in some doubt; see the notes after the results.", "structure": {"cell": {"a": 6.336, "b": 6.476, "c": 8.055, "alpha": 98.49, "beta": 115.43, "gamma": 80.15}, "sites": [["K", "1a", 0, 0, 0], ["Ag", "2i", 0.4593, 0.3866, 0.7652], ["Mn", "1b", 0, 0, 0.5], ["Cl", "2i", 0.1539, 0.2747, 0.4583], ["Cl", "2i", 0.2422, 0.7406, 0.3537], ["Cl", "2i", 0.2236, 0.4941, 0.9485], ["Cl", "2i", 0.315, 0.9521, 0.7778]], "relaxed_in": "r²SCAN+U+rVV10 (U = 1.7 eV on Mn)", "starting_structure": "a calculated one from the Alexandria database"}, "values": {"band_gap_eV": 1.23, "gap_type": "indirect", "least_direct_gap_eV": 1.29, "sizes_of_the_largest_moments_within_atomic_spheres_μB": {"Mn": 3.68, "Ag": 0.37, "Cl": 0.27}}, "ground_state": {"method": "r²SCAN+U+rVV10", "program": "dft", "energy_above_hull_meV_per_atom": 57, "band_gap_eV": 0.37, "magnetic_order": "antiferromagnetic"}, "notes_on_the_results": {"notes": ["The remaining notes are on the crystal's structure and ground state.", "The crystal's relaxation moved far from the starting structure.", "Started from a learned potential's guess instead, DFT relaxes the crystal into another form, with space group P-1 and 25.04 Å³ per atom, which is 12 meV per atom lower, and which the energy above the hull doesn't count."]}, "run_times": {"this_property": ["HSE06 single point with band energies (24 atoms, 16 k-points, bands at 7 k-points, spin-polarised): 86 s on 32 vCPUs (Intel Xeon)."]}}